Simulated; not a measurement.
{"formula": "SrCrF6", "space_group": "Fm-3m", "property": "band gap", "method": {"name": "HSE06, without phonons or spin–orbit coupling", "program": "dft", "known_error": "In our tests on 44 magnetic insulators of 3d metals, HSE06 missed the measured gap, mostly an edge of absorption, by 0.7 eV on average, and was usually too wide."}, "notes": ["The least direct gap is taken within one spin.", "Excitations within a partly filled d shell can absorb light far below this gap.", "The remaining notes are on the crystal's structure and ground state.", "r²SCAN+U can choose the wrong magnetic order, or give one to a crystal that really has none."], "caution": "The crystal's structure or ground state is in some doubt; see the notes after the results.", "values": {"band_gap_eV": 3.24, "gap_type": "indirect", "valence_top_at": "X", "conduction_bottom_at": "Γ", "least_direct_gap_eV": 3.36, "least_direct_gap_at": "X", "sizes_of_the_largest_moments_within_atomic_spheres_μB": {"Cr": 1.63}}, "structure": {"cell": {"a": 8.467}, "sites": [["Sr", "4a", 0, 0, 0], ["Cr", "4b", 0.5, 0.5, 0.5], ["F", "24e", 0.2845, 0, 0]], "relaxed_in": "r²SCAN+U (U = 1 eV on Cr)", "starting_structure": "a calculated one from the Alexandria database"}, "ground_state": {"method": "r²SCAN+U", "program": "dft", "energy_above_hull_meV_per_atom": 43, "band_gap_eV": 1.13, "magnetic_order": "ferromagnetic", "kind_of_order_is_decided_in_this_method": false}, "notes_on_the_results": {"notes": ["Both edges belong to the majority spin.", "The remaining notes are on the crystal's structure and ground state.", "The crystal lies 43 meV per atom above another structure of this formula, one from the Materials Project in space group C2/m.", "The magnetic order is undecided, since the lowest states are too close to rank with confidence.", "The gap depends on the order: in r²SCAN+U and on the same k-points, another state, with opposed spins and no net moment, has a gap that is 0.09 eV wider."]}, "run_times": {"this_property": ["HSE06 single point (8 atoms, 4×4×4 k-mesh, spin-polarised): 20 s on 16 vCPUs (Intel Xeon)."]}}